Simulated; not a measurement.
{"formula": "K3Ca2IrO6", "space_group": "C2/m", "property": "band gap", "method": {"name": "HSE06, without phonons or spin–orbit coupling", "program": "dft", "known_error": "In our one test on a magnet of a 4d or 5d metal HSE06's gap was about 2 eV wider than the measured one, and in 44 magnetic insulators of 3d metals it missed by 0.7 eV on average."}, "notes": ["Whether the gap is direct is judged in the zone of the magnetic cell, which is twice as large as the crystal's primitive cell and folds its bands.", "HSE06 with spin–orbit coupling isn't set up here for magnets.", "Spin–orbit coupling, which is left out, may change this gap.", "The remaining notes are on the crystal's structure and ground state.", "The ground state's two gaps alone don't show whether spin–orbit coupling has inverted the bands.", "The magnetic orders were compared without spin–orbit coupling, which is strong on Ir, and can change which is lowest.", "r²SCAN can choose the wrong magnetic order, or give one to a crystal that really has none."], "caution": "Some of these results are doubtful; see the notes after them.", "structure": {"cell": {"a": 5.772, "b": 10.082, "c": 6.361, "beta": 107.71}, "sites": [["K", "2a", 0, 0, 0], ["K", "4g", 0, 0.3303, 0], ["Ca", "4h", 0, 0.1689, 0.5], ["Ir", "2d", 0, 0.5, 0.5], ["O", "4i", 0.2796, 0, 0.6812], ["O", "8j", 0.2107, 0.3524, 0.6876]], "relaxed_in": "r²SCAN", "starting_structure": "a calculated one from the Alexandria database"}, "values": {"band_gap_eV": 1.72, "gap_type": "indirect, but nearly direct", "least_direct_gap_eV": 1.75, "band_gap_with_spin_orbit_eV": null}, "ground_state": {"method": "r²SCAN", "program": "dft", "energy_above_hull_meV_per_atom": 24, "band_gap_eV": 0.45, "band_gap_with_spin_orbit_eV": 0.29, "magnetic_order": "antiferromagnetic"}, "notes_on_the_results": {"notes": ["HSE06 can hold up moments and open a false gap in a compound of a 4d or 5d metal that is really a metal, as many ruthenates and molybdates are.", "The remaining notes are on the crystal's structure and ground state.", "By the formula's charges, its Ir has four 5d electrons, and in an octahedron spin–orbit coupling usually leaves such an ion with no moment (J = 0). So the real crystal may well have no moments on Ir, and no order of them. In our tests K₂OsBr₆ and Ba₂YIrO₆ kept their moments even with the coupling, though both are really non-magnetic (Warzanowski et al., doi:10.1103/PhysRevB.108.125120, 2023; and Hammerath et al., arXiv:1707.06027, 2017)."]}, "run_times": {"this_property": ["HSE06 single point with band energies (24 atoms, 24 k-points, bands at 9 k-points, spin-polarised): 1.8 min on 16 vCPUs (Intel Xeon)."]}}